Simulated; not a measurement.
{"formula": "Cs2RbScBr6", "space_group": "Pmmn", "property": "electric field gradients and quadrupole couplings", "method": {"name": "r²SCAN+rVV10", "program": "dft", "known_error": "In our tests on 74 crystals, 83 quadrupole couplings of various elements lay typically 10% from the measured ones, and within 25% four times in five, though small ones can be far off."}, "notes": ["The gradients are for atoms at rest. Vzz is the tensor's principal value of largest size. A coupling is the size of eQVzz/h, for the isotope's tabulated quadrupole moment Q (Stone, IAEA, INDC(NDS)-0833, 2021). A site's number counts its element's sites in the structure's order.", "The remaining notes are on the crystal's structure and ground state.", "The gap of a halide in r²SCAN+rVV10 is typically 25 to 35% too narrow, by our tests."], "caution": "Some of these results are doubtful; see the notes after them.", "structure": {"origin_choice": 2, "cell": {"a": 7.83, "b": 11.563, "c": 8.797}, "sites": [["Cs", "4e", 0.25, 0.0215, 0.2035], ["Rb", "2a", 0.25, 0.25, 0.7043], ["Sc", "2b", 0.25, 0.75, 0.7894], ["Br", "4e", 0.25, 0.5217, 0.7907], ["Br", "4f", 0.5085, 0.25, 0.4179], ["Br", "4f", 0.5151, 0.25, 0.9926]], "relaxed_in": "r²SCAN+rVV10", "starting_structure": "a calculated one from the Alexandria database"}, "values": {"sites": {"Cs": {"Vzz_1e21_V_per_m2": 3.01, "asymmetry": 0.46, "isotope": "133Cs", "quadrupole_coupling_size_MHz": 0.25, "highest_NQR_line_MHz": 0.052}, "Rb": {"Vzz_1e21_V_per_m2": -1.82, "asymmetry": 0.98, "isotope": "87Rb", "quadrupole_coupling_size_MHz": 5.87, "highest_NQR_line_MHz": 3.37}, "Sc": {"Vzz_1e21_V_per_m2": -0.067, "asymmetry": 0.97, "isotope": "45Sc", "quadrupole_coupling_size_MHz": 0.357, "highest_NQR_line_MHz": 0.069}, "Br1": {"Vzz_1e21_V_per_m2": 10.5, "asymmetry": 0.22, "Vzz_axis": "along b (towards a neighbouring Sc)", "isotope": "79Br", "quadrupole_coupling_size_MHz": 78.4, "highest_NQR_line_MHz": 39.5}, "Br2": {"Vzz_1e21_V_per_m2": 10.9, "asymmetry": 0.01, "Vzz_axis": "towards a neighbouring Sc", "isotope": "79Br", "quadrupole_coupling_size_MHz": 81.5, "highest_NQR_line_MHz": 40.8}, "Br3": {"Vzz_1e21_V_per_m2": 10.5, "asymmetry": 0.05, "Vzz_axis": "towards a neighbouring Sc", "isotope": "79Br", "quadrupole_coupling_size_MHz": 78.5, "highest_NQR_line_MHz": 39.3}}}, "ground_state": {"method": "r²SCAN+rVV10", "program": "dft", "energy_above_hull_meV_per_atom": 34, "magnetic_order": "none"}, "notes_on_the_results": {"notes": ["By Löwdin's projections, Br1's p orbital along the axis of Vzz holds 1.78 electrons, and the two across it 1.86 each on average; Br2's p orbital along the axis of Vzz holds 1.78 electrons, and the two across it 1.88 each on average; Br3's p orbital along the axis of Vzz holds 1.79 electrons, and the two across it 1.86 each on average. These counts move charge from anions to cations, so they compare only between sites with like neighbours, and to about 0.03 electron. In our tests an imbalance of under 0.2 electron followed the gradient poorly.", "Where the asymmetry is near 1, Vzz's sign and axis say little."]}, "run_times": {"this_property": ["r²SCAN+rVV10 single point with electric field gradients (20 atoms, 72 k-points): 17 s on 16 vCPUs (Intel Xeon).", "r²SCAN+rVV10 single point (20 atoms, 72 k-points): 23 s on 16 vCPUs (Intel Xeon).", "Together these used 11 vCPU-minutes."]}}